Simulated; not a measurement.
{"formula": "AuSb3Se3", "space_group": "P2_1/m", "property": "Bader charges", "method": {"name": "r²SCAN+rVV10, with Bader's analysis of the density", "program": "our DFT code", "known_error": "In our tests on over 100 crystals, our DFT code's and VASP's mean charges of an element differed by 0.01 e in the median, and by about 0.3 e at most, in perchlorates, where our DFT code's match a calculation with all the electrons."}, "notes": ["Sites are numbered by element in the order of the structure's list, and are given only where an element's atoms differ by 0.05 e or more.", "A Bader charge is not an oxidation state: in a salt it's usually smaller, and in an alloy it also counts how the atoms share the space.", "Our own script averages the atoms' charges, and gives any maximum of the density on a bond between two like atoms of a non-metal or metalloid to those atoms.", "Electrons between the atoms, as in an electride, count as an atom's unless the density has a maximum there.", "The values leave out spin–orbit coupling."], "structure": {"cell": {"a": 8.109, "b": 3.951, "c": 11.399, "beta": 89.71}, "sites": [["Au", "2e", 0.1312, 0.25, 0.3709], ["Sb", "2e", 0.1162, 0.25, 0.6136], ["Sb", "2e", 0.1228, 0.25, 0.1224], ["Sb", "2e", 0.6224, 0.25, 0.6575], ["Se", "2e", 0.1312, 0.25, 0.8857], ["Se", "2e", 0.6314, 0.25, 0.3634], ["Se", "2e", 0.6251, 0.25, 0.8867]], "relaxed_in": "r²SCAN+rVV10", "starting_structure": "a calculated one from the Alexandria database"}, "values": {"mean_charges_e": {"Au": -0.65, "Sb": 0.81, "Se": -0.6}, "charges_of_unlike_sites_e": {"Sb1": 0.66, "Sb2": 0.98, "Sb3": 0.8}, "mean_basin_volumes_Å3": {"Au": 24.1, "Sb": 22.2, "Se": 30.7}}, "ground_state": {"method": "r²SCAN+rVV10", "program": "our DFT code", "energy_above_hull_meV_per_atom": 62, "magnetic_order": "none"}, "run_times": {"this_property": ["Our DFT code, r²SCAN+rVV10 single point with Bader charges (14 atoms, 264 k-points): 19 s on 16 vCPUs (AMD EPYC)."]}}